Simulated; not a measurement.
{"material": "amorphous SiO₂/largely crystalline HfO₂ with an oxide layer of 75% Sr and 25% Te", "family": "dipole layers between amorphous silica and largely crystalline hafnia", "design": {"dopant": "Te", "codopant": "Sr", "share": 75}, "added_cations_1e14_per_cm2": {"Sr": 5.44, "Te": 1.81}, "method": "Learned potentials made this structure. NEP89 quenched the two films, and PET-MAD relaxed them, and then, with every mass set to 25 u, melted the middle of the stack at 5000 K, held it at 3200 K for 4.5 ps, cooled it to 1400 K in 9 ps and then to 100 K, and relaxed it. r²SCAN at 500 eV (PAW, Γ point, dipole correction) then relaxed it for up to 12 steps, towards 0.12 eV/Å. Atoms tagged 0 stayed where the potentials put them, and those tagged 2 moved as one body. The undoped stacks' and crystalline oxides' values were calculated beforehand in the DFT code, with the same PAW files. A threshold shift is the vacuum step of a blank, which is the same stack with a layer of HfO₂, less this stack's.", "check_against_measurements": "This method missed its check: for six elements, differences between mean shifts were 0.32 V off, where 0.25 was allowed and predicting no change gives 0.44. That supports a large change's direction, and not its size. The other quantities are unchecked. Measured with Sr alone, in other stacks: the most negative of five caps of unknown dose (Kirsch et al., Applied Physics Letters, 2008), whose shifts were 0.25 to 0.6 V in size (Sivasubramani et al., VLSI Symposium 2007). No measured shift was compared for Te.", "limits": "There is no silicon channel, gate metal or fixed charge, and the layer was put at the interface by hand. The potentials have no explicit long-range electrostatics. PET-MAD's energies favour large dipoles more than r²SCAN's do, so it probably exaggerates differences between layers. The slab's free faces can set its gap. The melt's height is fixed by an assumed volume for each oxide, which the added thickness mostly repeats.", "note": "This is one small glass. Its step scatters from glass to glass by 0.6 to 1.2 V, depending on the layer, so only the mean of many is a prediction. A state's shares are as the DFT code divides it among the atoms, and another division would give other shares.", "zero_of_the_shifts": "The blank only adds HfO₂ to HfO₂, which should shift nothing, yet its vacuum step lies 0.26 ± 0.05 V from that of the stack with no layer, for an unknown cause. So the zero of these shifts is unsure by about that much, and those from the blank were mostly more negative than the measured ones.", "threshold_shift_of_all_cells_V": {"mean": -1.175, "standard_error": 0.09, "cells": 128, "mean_from_the_stack_with_no_layer": -0.911}, "r2SCAN": {"vacuum_step_hafnia_less_silica_eV": 0.049, "slab_gap_eV": 3.154, "highest_filled_state_shares": {"Si": 0.0, "O": 0.94, "Hf": 0.05, "Sr": 0.0, "Te": 0.0}, "lowest_empty_state_shares": {"Si": 0.14, "O": 0.58, "Hf": 0.02, "Sr": 0.07, "Te": 0.2}, "threshold_shift_V": -1.844, "largest_force_left_eV_per_angstrom": 0.113, "dopants": {"Sr": {"effective_coordination_number": 4.89, "oxygen_bond_angstrom": 2.513, "share_of_its_oxygens_on_Si": 0.71, "share_of_its_oxygens_on_Hf": 0.38}, "Te": {"effective_coordination_number": 3.07, "oxygen_bond_angstrom": 1.893, "share_of_its_oxygens_on_Si": 0.29, "share_of_its_oxygens_on_Hf": 0.43}}, "Si_O_Si_bridges": 40, "oxygens_on_one_Si": 16, "O_O_bonds": 0}, "structure_from_the_learned_potentials": {"cell_angstrom": [10.5, 10.5, 29.0], "elements": "Si O O Si O O Si O O O O O O O O O O O Si Si O Si O O O O Si Si O O Si O O Si Si O Si O Si Si O O O O Si Si O O O O O O O Si Si O O O Si Si Si O O Si O O O Si O O O Si O O O O Hf O O O O Hf O O O O Hf O O O O O O Hf O Hf O O Hf O O O O Hf Hf Hf Hf Hf O Hf Hf Hf Hf O Hf Hf Hf O Hf O O O O Hf O Hf O O O O O O O O O O Hf O O Hf O Hf O O O O O Sr O Sr Sr Sr Sr O O O O O O Te Te Sr", "tags": "001001101000110110010000100110111011001001111000011011011100100101110101111211211112112222121222212212221121211121221122111221112212122211222112111111111111111111", "positions_angstrom": [[9.808, 4.388, 5.938], [6.827, 3.411, 7.732], [2.719, 8.034, 9.387], [0.954, 9.727, 6.385], [6.502, 7.398, 5.389], [4.975, 6.953, 9.786], [3.027, 4.507, 9.129], [2.878, 5.903, 8.294], [8.429, 7.368, 9.77], [0.759, 0.532, 5.4], [5.803, 4.938, 5.941], [9.678, 7.114, 7.393], [8.336, 3.192, 13.238], [4.368, 10.422, 18.313], [9.866, 4.404, 7.553], [4.159, 0.436, 11.588], [2.392, 4.282, 16.579], [4.779, 7.23, 7.227], [6.358, 0.833, 6.373], [9.282, 8.226, 10.884], [8.28, 4.0, 5.544], [10.03, 7.358, 5.83], [0.396, 3.266, 5.445], [7.738, 0.859, 7.272], [6.201, 4.613, 10.045], [0.888, 8.255, 5.704], [6.811, 3.658, 6.135], [1.349, 7.422, 10.116], [5.135, 9.387, 13.986], [4.859, 0.7, 7.09], [0.1, 4.54, 9.049], [5.66, 6.143, 12.132], [7.595, 1.269, 11.732], [3.263, 0.778, 7.524], [5.809, 3.414, 8.99], [3.601, 4.917, 10.637], [3.914, 7.117, 8.57], [10.159, 9.804, 7.407], [7.635, 0.14, 10.608], [6.037, 6.415, 6.585], [4.265, 3.652, 8.551], [1.051, 2.876, 14.754], [5.731, 2.085, 9.866], [1.596, 3.786, 9.077], [5.101, 5.616, 10.768], [0.844, 1.93, 6.25], [7.196, 6.24, 7.743], [6.655, 10.052, 5.392], [10.175, 5.834, 5.264], [6.133, 9.947, 16.372], [0.588, 6.108, 9.532], [2.39, 1.992, 6.813], [6.141, 10.187, 10.062], [3.032, 9.669, 17.613], [7.415, 8.677, 5.787], [9.578, 7.338, 12.214], [9.682, 3.918, 10.169], [3.524, 0.767, 9.125], [9.21, 0.554, 7.919], [8.287, 7.394, 8.162], [0.921, 3.706, 16.118], [6.299, 2.237, 5.529], [8.869, 8.301, 5.142], [4.805, 0.768, 10.197], [10.222, 1.77, 7.45], [10.337, 4.982, 16.248], [8.255, 9.339, 11.417], [8.003, 1.625, 13.323], [7.6, 8.695, 7.429], [8.812, 0.417, 9.491], [2.43, 9.941, 7.053], [0.507, 6.628, 12.807], [1.421, 10.062, 18.025], [8.011, 8.279, 18.179], [10.006, 2.665, 19.794], [6.257, 9.001, 23.846], [9.645, 4.179, 18.441], [2.695, 0.188, 20.289], [2.758, 9.003, 23.848], [2.612, 1.966, 18.187], [8.124, 5.61, 18.103], [9.867, 9.213, 18.379], [7.752, 3.093, 18.67], [4.503, 6.598, 21.844], [4.417, 5.587, 18.134], [6.796, 1.072, 14.278], [4.501, 2.6, 23.42], [9.755, 6.562, 23.805], [1.005, 9.322, 22.035], [2.755, 3.748, 23.858], [2.888, 5.456, 20.207], [6.252, 1.307, 23.791], [5.398, 6.691, 15.038], [2.755, 10.438, 22.315], [0.997, 1.352, 21.835], [6.257, 10.438, 22.318], [4.501, 1.347, 21.835], [9.772, 9.047, 16.19], [9.756, 10.442, 22.321], [9.757, 9.005, 23.853], [9.584, 5.427, 20.187], [4.506, 9.32, 22.029], [8.005, 1.351, 21.839], [4.507, 7.854, 23.425], [4.219, 1.438, 19.724], [8.315, 1.491, 19.73], [1.002, 2.6, 23.425], [2.955, 4.019, 18.632], [6.25, 3.749, 23.848], [0.952, 6.646, 19.746], [7.976, 6.867, 19.71], [1.243, 1.459, 19.647], [8.008, 7.854, 23.426], [6.37, 5.474, 20.123], [6.253, 5.188, 22.324], [2.754, 5.189, 22.331], [6.285, 4.51, 18.32], [0.766, 7.141, 14.346], [1.006, 7.856, 23.43], [9.753, 1.309, 23.796], [0.214, 5.1, 12.68], [2.684, 2.821, 20.351], [3.54, 8.126, 17.754], [9.755, 5.192, 22.331], [8.008, 6.6, 21.843], [10.041, 7.007, 15.991], [9.948, 0.137, 20.049], [5.977, 8.083, 19.599], [8.006, 4.074, 22.038], [8.009, 9.323, 22.033], [2.446, 7.923, 19.987], [2.755, 6.561, 23.801], [6.313, 0.52, 19.992], [2.751, 1.307, 23.786], [1.004, 4.075, 22.043], [6.258, 6.558, 23.796], [4.16, 7.055, 19.648], [9.79, 7.956, 19.966], [4.5, 4.071, 22.033], [8.003, 2.602, 23.425], [9.752, 3.751, 23.857], [6.454, 9.658, 18.382], [3.122, 10.061, 15.997], [1.001, 6.603, 21.847], [6.454, 4.423, 16.273], [0.204, 8.611, 10.197], [9.338, 0.774, 13.744], [7.856, 9.299, 14.601], [1.698, 7.21, 11.747], [0.639, 0.655, 15.705], [0.241, 2.803, 12.528], [3.297, 6.517, 16.047], [4.37, 8.587, 11.932], [8.259, 0.232, 18.172], [0.141, 2.714, 17.212], [4.949, 3.087, 18.8], [0.41, 7.344, 17.776], [8.178, 6.79, 15.197], [1.046, 4.848, 18.716], [4.971, 0.328, 15.124], [6.754, 5.499, 14.771], [8.217, 4.977, 11.664]]}, "structure_after_r2SCAN": {"cell_angstrom": [10.5, 10.5, 29.0], "elements": "Si O O Si O O Si O O O O O O O O O O O Si Si O Si O O O O Si Si O O Si O O Si Si O Si O Si Si O O O O Si Si O O O O O O O Si Si O O O Si Si Si O O Si O O O Si O O O Si O O O O Hf O O O O Hf O O O O Hf O O O O O O Hf O Hf O O Hf O O O O Hf Hf Hf Hf Hf O Hf Hf Hf Hf O Hf Hf Hf O Hf O O O O Hf O Hf O O O O O O O O O O Hf O O Hf O Hf O O O O O Sr O Sr Sr Sr Sr O O O O O O Te Te Sr", "tags": "001001101000110110010000100110111011001001111000011011011100100101110101111211211112112222121222212212221121211121221122111221112212122211222112111111111111111111", "positions_angstrom": [[9.808, 4.388, 5.938], [6.827, 3.411, 7.732], [2.724, 8.07, 9.279], [0.954, 9.727, 6.385], [6.502, 7.398, 5.389], [4.976, 6.947, 9.774], [3.042, 4.515, 9.134], [2.878, 5.903, 8.294], [8.446, 7.377, 9.762], [0.759, 0.532, 5.4], [5.803, 4.938, 5.941], [9.678, 7.114, 7.393], [8.685, 3.233, 13.056], [5.023, 10.391, 17.921], [9.866, 4.404, 7.553], [4.147, 0.386, 11.571], [2.972, 4.168, 16.214], [4.779, 7.23, 7.227], [6.358, 0.833, 6.373], [9.335, 8.252, 10.842], [8.28, 4.0, 5.544], [10.03, 7.358, 5.83], [0.396, 3.266, 5.445], [7.738, 0.859, 7.272], [6.21, 4.604, 10.041], [0.888, 8.255, 5.704], [6.811, 3.658, 6.135], [1.377, 7.457, 10.042], [5.896, 9.545, 13.614], [4.859, 0.7, 7.09], [0.129, 4.556, 9.027], [5.658, 6.174, 12.105], [7.614, 1.29, 11.716], [3.263, 0.778, 7.524], [5.808, 3.406, 8.996], [3.617, 4.912, 10.635], [3.914, 7.117, 8.57], [10.159, 9.804, 7.407], [7.648, 0.148, 10.61], [6.037, 6.415, 6.585], [4.265, 3.652, 8.551], [1.567, 2.842, 14.373], [5.719, 2.072, 9.859], [1.615, 3.789, 9.065], [5.116, 5.613, 10.756], [0.844, 1.93, 6.25], [7.196, 6.24, 7.743], [6.655, 10.052, 5.392], [10.175, 5.834, 5.264], [6.77, 9.746, 16.061], [0.594, 6.128, 9.481], [2.39, 1.992, 6.813], [6.161, 10.19, 10.054], [3.674, 9.601, 17.287], [7.415, 8.677, 5.787], [9.677, 7.402, 12.178], [9.719, 3.873, 10.103], [3.525, 0.764, 9.12], [9.21, 0.554, 7.919], [8.287, 7.394, 8.162], [1.484, 3.654, 15.749], [6.299, 2.237, 5.529], [8.869, 8.301, 5.142], [4.81, 0.741, 10.198], [10.222, 1.77, 7.45], [10.921, 4.941, 15.946], [8.297, 9.345, 11.388], [8.391, 1.678, 13.159], [7.6, 8.695, 7.429], [8.816, 0.412, 9.478], [2.43, 9.941, 7.053], [0.618, 6.638, 12.727], [2.06, 9.996, 17.707], [8.709, 8.14, 17.776], [10.655, 2.579, 19.428], [6.906, 8.921, 23.504], [10.303, 4.088, 18.091], [3.365, 0.104, 19.937], [3.408, 8.924, 23.506], [3.236, 1.883, 17.837], [8.868, 5.602, 17.646], [10.527, 9.185, 18.083], [8.39, 3.054, 18.335], [5.152, 6.518, 21.501], [5.012, 5.509, 17.83], [7.414, 1.155, 14.355], [5.151, 2.521, 23.077], [10.404, 6.482, 23.462], [1.654, 9.243, 21.692], [3.404, 3.669, 23.515], [3.518, 5.372, 19.875], [6.902, 1.228, 23.448], [5.507, 6.72, 14.882], [3.405, 10.358, 21.972], [1.646, 1.273, 21.492], [6.906, 10.359, 21.975], [5.15, 1.268, 21.492], [10.334, 9.002, 15.93], [10.406, 10.362, 21.978], [10.406, 8.926, 23.51], [10.214, 5.346, 19.831], [5.155, 9.241, 21.686], [8.655, 1.272, 21.496], [5.156, 7.775, 23.082], [4.871, 1.369, 19.385], [8.947, 1.437, 19.398], [1.652, 2.52, 23.082], [3.585, 3.936, 18.27], [6.899, 3.669, 23.505], [1.595, 6.576, 19.431], [8.645, 6.789, 19.376], [1.894, 1.37, 19.327], [8.657, 7.775, 23.083], [7.059, 5.388, 19.748], [6.902, 5.109, 21.981], [3.403, 5.11, 21.988], [6.889, 4.432, 17.972], [0.895, 7.1, 14.241], [1.655, 7.777, 23.087], [10.402, 1.23, 23.453], [0.326, 5.135, 12.444], [3.336, 2.743, 19.996], [4.188, 8.074, 17.499], [10.404, 5.112, 21.989], [8.658, 6.521, 21.5], [10.173, 6.896, 16.021], [10.585, 0.084, 19.727], [6.668, 7.985, 19.264], [8.655, 3.995, 21.695], [8.658, 9.244, 21.69], [3.086, 7.836, 19.695], [3.405, 6.482, 23.458], [6.943, 0.442, 19.652], [3.4, 1.227, 23.443], [1.654, 3.996, 21.7], [6.908, 6.479, 23.453], [4.795, 6.968, 19.331], [10.415, 7.904, 19.664], [5.15, 3.992, 21.69], [8.652, 2.523, 23.082], [10.402, 3.672, 23.514], [7.098, 9.552, 18.06], [3.697, 9.897, 15.653], [1.65, 6.523, 21.504], [6.922, 4.483, 15.95], [0.224, 8.637, 10.099], [9.769, 0.815, 13.292], [8.524, 9.296, 14.226], [1.776, 7.26, 11.644], [1.31, 0.58, 15.392], [0.565, 2.833, 12.239], [3.372, 6.551, 15.886], [4.534, 8.551, 12.045], [8.878, 0.134, 17.878], [0.741, 2.634, 16.835], [5.59, 3.008, 18.433], [1.021, 7.287, 17.486], [8.376, 6.853, 14.971], [1.696, 4.799, 18.362], [5.656, 0.298, 14.939], [6.927, 5.653, 14.513], [8.367, 5.006, 11.599]]}, "run_times": ["melt and quench of 2 cells with the learned potential PET-MAD, 64 runs (162 atoms): 2,706 to 5,179 s each on 4 vCPUs (AMD EPYC, Intel Xeon).", "r²SCAN relaxation, 128 runs (162 atoms): 121 to 1,333 s each on 16 vCPUs (AMD EPYC, Intel Xeon).", "HSE06 single point, 4 runs (162 atoms): 609 to 1,243 s each on 16 vCPUs (AMD EPYC, Intel Xeon)."]}